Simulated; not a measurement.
{"formula": "TaCrGaC", "space_group": "P-3m1", "property": "relaxed structure and formation energy", "method": {"name": "r²SCAN", "program": "dft", "known_error": "On magnetic metals in our tests, it missed measured formation enthalpies by 0.08 eV per atom and volumes by 2% on average. Its competing phases and elements may have used any of our builds. Put on one zero, their energies agreed within 0.13 meV per atom in nine of ten, but about one magnetic run in fifty ended in another state."}, "notes": ["A learned potential took the relaxation's first steps, and DFT finished it. No distortion of lower symmetry was looked for, except any that an order of spins or orbitals brings, so the crystal may be unstable against one.", "The values with spin–orbit coupling rest on a further run, with no atom moved and the spins started along c. All the others leave it out.", "The hull is built from a list of measured and predicted phases of these elements, in the same method. Most of those were relaxed by a learned potential and then loosely by DFT, which in a few left the potential's cell as it was.", "In our tests the cohesive energies of 22 transition metals missed by 0.4 eV per atom on average, and a compound carries its elements' errors in proportion.", "The states at the Fermi level are averaged over about 0.1 eV.", "A label such as C1 counts that element's sites, in the structure's order.", "The formation energy is relative to bcc Ta, antiferromagnetic bcc Cr, α-Ga and graphite.", "Our list of phases has no other structure of this formula, so none was compared.", "r²SCAN puts the magnetic metals Cr, Fe and Co too low in energy beside many of their compounds, so one that has been made can seem unstable, most of all where that element is among its competing phases. In our tests, the formation energies of CoSb, Co₂P, Zr₂Co, HfCo₂, FeGe, FeSi and Cr₃Si lay about 0.1 to 0.2 eV per atom above measured ones, but those of Pt's alloys with Cr or Fe (CrPt₃, FePt, FePt₃ and Fe₃Pt) lay about as far below.", "r²SCAN can give a metal moments that are too large, or that the real one lacks, and can choose the wrong order."], "structure": {"cell": {"a": 3.061, "c": 13.09}, "sites": [["Ta", "2d", "1/3", "2/3", 0.0956], ["Cr", "2d", "1/3", "2/3", 0.424], ["Ga", "2d", "1/3", "2/3", 0.7354], ["C", "1a", 0, 0, 0], ["C", "1b", 0, 0, 0.5]], "relaxed_in": "r²SCAN", "before_relaxation": {"source": "a calculated one from the Open Quantum Materials Database", "space_group": "P-3m1", "cell": {"a": 3.024, "c": 12.985}, "sites": [["Ta", "2d", "1/3", "2/3", 0.0982], ["Cr", "2d", "1/3", "2/3", 0.4241], ["Ga", "2d", "1/3", "2/3", 0.7288], ["C", "1a", 0, 0, 0], ["C", "1b", 0, 0, 0.5]]}}, "values": {"formation_energy_eV_per_atom": -0.326, "energy_above_hull_meV_per_atom": 81, "cohesive_energy_eV_per_atom": 5.8, "band_gap_eV": 0.0, "states_at_fermi_level_per_eV_per_atom": 0.32, "unenhanced_sommerfeld_coefficient_mJ_per_K2_per_mol_of_atoms": 0.75, "density_g_per_cm3": 9.84, "volume_Å3_per_atom": 13.28, "magnetic_order": "antiferromagnetic", "kind_of_order_is_decided_in_this_method": true, "net_moment_μB_per_formula_unit": 0.0, "formation_energy_with_spin_orbit_eV_per_atom": -0.328, "band_gap_with_spin_orbit_eV": 0.0, "states_at_fermi_level_with_spin_orbit_per_eV_per_atom": 0.32, "dimensions_of_bonding": 3, "is_polar": false, "nearest_neighbours_Å": {"Cr–C": 2.03, "Ta–C": 2.17, "Cr–Ga": 2.73}, "neighbours": {"Ta": "3 C at 2.17 Å, 3 Ga at 2.83 Å and 9 Ta at 3.06 Å", "Cr": "3 C at 2.03 Å, 9 Cr (3 at 2.66 and 6 at 3.06 Å) and 3 Ga at 2.73 Å", "Ga": "3 Cr at 2.73 Å, 3 Ta at 2.83 Å and 6 Ga at 3.06 Å [anticuboctahedron]", "C1": "6 Ta at 2.17 Å [CTa₆ octahedron]", "C2": "6 Cr at 2.03 Å [CCr₆ octahedron, angles 82 to 98°]"}, "lowest_mixture_of_other_formulas": [{"formula": "TaC", "space_group": "Fm-3m", "share_of_atoms": 0.5, "formation_energy_eV_per_atom": -0.688, "structure_is_from": "the Materials Project"}, {"formula": "CrGa", "space_group": "P4/mmm", "share_of_atoms": 0.5, "formation_energy_eV_per_atom": -0.126, "structure_is_by_analogy": true}], "energy_above_that_mixture_meV_per_atom": 81}, "notes_on_the_results": {"notes": ["Through its 3 C, Ta shares edges with 3 Ta, and corners with 9 Ta (Ta–C–Ta 90 to 180°). Through its 3 C, Cr shares edges with 3 Cr, and corners with 9 Cr (Cr–C–Cr 98 to 180°). That count leaves out Ga."]}, "run_times": {"relaxation_and_ground_state": ["The learned potential PET-OMat, first guess at the structure, which DFT may not use (8 atoms): 9 s on 4 vCPUs (AMD EPYC).", "r²SCAN single point, 11 runs (8 atoms): from 6 s (441 k-points, light settings) to 15 s (576 k-points, spin-polarised, light settings) on 4 vCPUs (AMD EPYC), summing to 2.3 min.", "r²SCAN single point, 14 runs (spin-polarised): from 9 s (16 atoms, 338 k-points, light settings) to 62 s (32 atoms, 192 k-points, light settings) on 16 vCPUs, summing to 5.8 min.", "r²SCAN relaxation, 7 runs (spin-polarised): from 11 s (8 atoms, 432 k-points, 7 steps) to 37 s (16 atoms, 180 k-points, 6 steps) on 16 vCPUs (AMD EPYC), summing to 2.5 min.", "r²SCAN single point with band energies (8 atoms, 972 k-points, bands at 192 k-points, spin-polarised): 21 s on 16 vCPUs (AMD EPYC).", "r²SCAN single point with density of states (8 atoms, 225 k-points, 1,800-point k-mesh for the density of states, spin-polarised): 15 s on 16 vCPUs (AMD EPYC).", "r²SCAN+SOC single point with density of states (8 atoms, 225 k-points, 1,800-point k-mesh for the density of states): 37 s on 16 vCPUs (AMD EPYC).", "Together these used 2.7 vCPU-hours."]}}